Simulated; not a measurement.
{"fragment": "Co(CH2CCH2)(CO)2", "formula": "CoC5H4O2", "face": "Co(0001)", "about": "Part of a network of reactions for the thermal atomic layer deposition of Co on itself. The slab was cut from the crystal at rev-vdW-DF2's lattice (a = 2.478, c = 4.003 Å), and is 6.0 Å thick, with its lowest 50% of atoms held. It's a magnet in rev-vdW-DF2, with up to 1.7 μB on an atom, and the learned potentials that proposed its structures take no spin. In rev-vdW-DF2's tests of this slab with Cl, CO and an adatom, a finer k-mesh than the energies' moved an energy of adsorption by up to 0.02 eV (1.2%), a wider cell (where the site was the same) by 0.01 eV (0.7%), and more held layers by 0.02 eV (0.9%), where the percentages are of those energies' mean size. r²SCAN+rVV10 makes the clean slab a stronger magnet than rev-vdW-DF2 does (1.80 μB an atom against 1.67), and can stand apart on it: counted from CH₄ and H₂, it puts a C atom 0.67 eV higher, against at most 0.13 on the pure metals without spin.", "method": "Plane-wave PAW DFT. rev-vdW-DF2 made the structures and vibrations, from starts that learned potentials proposed, and r²SCAN+rVV10, optB88-vdW and RPBE are single points on those structures. optB88-vdW is close kin to rev-vdW-DF2, so their agreement shows little, and RPBE has no dispersion, so it binds large fragments too weakly. A star marks what is adsorbed. Each fragment is alone in its cell on a clean face, where a film that grows is crowded and rough. Energies are electronic, with no zero-point energy unless they say so. The slab is Co64, with its lowest 32 atoms held, in a cell of 0.85 nm² by 22.5 Å, with a dipole correction. Its k-mesh is 2×2 shifted for structures and 3×3 shifted for energies, which are extrapolated from a Gaussian smearing of 0.2 eV. Each energy had a search for lower electronic states. rev-vdW-DF2's also tested for a magnet, and the other methods have spin only where it found one. Free molecules and solids were relaxed in rev-vdW-DF2 too, in cells and meshes of their own, and each method has one cutoff for them and the slab. Atoms count as bonded within 1.22 times the sum of their covalent radii plus 0.1 Å, and hollows of different stacking aren't told apart. Wavenumbers are with the slab held still, so by the reduced mass the stretch of a bond to one of its atoms is too low, by up to about half where that atom is much the lighter.", "search": "The learned potential PET-MAD relaxed 112 starts, which were made by docking it at random sites. It then tried 96 changes to the lowest. Another learned potential relaxed 144 more starts. DFT relaxed 5 of the proposed structures.", "known_errors": ["Against 9 binding energies of H, O and small molecules on Ru, Rh and Ir, derived from measurements, the mean absolute error was 0.33 eV (29% of the mean size) in rev-vdW-DF2, 0.49 (43%) in r²SCAN+rVV10, 0.33 (29%) in optB88-vdW and 0.29 (25%) in RPBE. In rev-vdW-DF2, all of them were too strong. RPBE's error is mostly that of NH₃ and two alkanes, which it binds too weakly or not at all. In rev-vdW-DF2, 7 differences between them of over 0.2 eV (0.61 on average) were 25% off, and 100% had the right sign. So rev-vdW-DF2 missed our pass mark (0.2 eV and 25%, with differences under 50% off and 85% right in sign). Trends between faces are barely tested. No measured case had a halogen, a precursor or a large ligand, or was on Mo or a compound.", "In all 26 whole reactions that were checked against tabulated enthalpies (of metal halides, carbonyls and RuO₄), all four methods put the way from the gaseous precursor to the film too far uphill, by a mean 1.6 to 1.9 eV a molecule (47% to 57% of the mean size). Their spread doesn't show this error, and how it's shared among the steps is unknown.", "A random 75 early fragments were searched again, about three times as hard and from another seed. In rev-vdW-DF2 that found a state over 0.1 eV lower (3% of a mean formation energy) in 6 of them, by at most 0.8 eV. The larger ones among them had had about 50 to 65 starts on PET-MAD, where later ones have 112."], "first_starts_that_became_something_else_on_PET-MAD": {"Co(CH2CCH)(CO)2* + H*": 6, "Co(CH2CCH2)(CO)* + CO*": 3}, "formation_energy_eV": {"reaction": "Co(solid) + 5 CH4(g) + 2 H2O(g) → Co(CH2CCH2)(CO)2* + 10 H2(g)", "rev-vdW-DF2": 5.54, "r²SCAN+rVV10": 6.78, "optB88-vdW": 5.57, "RPBE": 8.24, "range": "2.70 eV, 41% of their mean size (1.24 eV without RPBE)", "signs": "agree"}, "in_rev-vdW-DF2": {"bonded": "Co to 3 Co; C to 2 Co (×2); C to 1 Co; C to 3 Co (×2)", "bonds_to_the_slab_Å": {"Co1–Co(s)": [2.35, 2.45, 2.51], "C2–Co(s)": [2.1, 2.15], "C5–Co(s)": [2.06, 2.26], "C6–Co(s)": [2.07], "C9–Co(s)": [1.87, 1.95, 1.98], "C11–Co(s)": [1.91, 2.15, 2.36]}, "own_bonds_Å": {"Co1–C5": 1.92, "C2–C5": 1.46, "C5–C6": 1.44, "Co1–C9": 2.3, "Co1–O10": 1.97, "C9–O10": 1.26, "Co1–C11": 1.83, "C11–O12": 1.23}, "bader_charge_e": -1.38, "bader_charges_e": {"Co1": 0.61, "C2": -0.29, "C5": -0.31, "C6": -0.16, "C9": 0.33, "O10": -1.09, "C11": 0.44, "O12": -1.08}, "work_function_eV": {"clean": 5.21, "with_it": 4.88}, "d_band_centre_of_the_bonded_atoms_when_clean_eV": -1.39, "moment_of_the_cell_μB": {"clean": 106.89, "with_it": 104.1}, "largest_move_of_a_slab_atom_Å": 0.12, "wavenumbers_cm-1": "87 98 104 147 150 174 206 220 284 290 306 311 328 335 360 369 402 412 479 504 638 668 848 890 939 984 1094 1227 1341 1383 1413 1541 2597 2971 2986 3048", "poses_and_their_eV_above_it_on_the_structures_mesh": [["Co to 3 Co; C to 2 Co (×2); C to 1 Co; C to 3 Co (×2)", 0.0], ["Co to 3 Co; C to 2 Co (×2); C to 1 Co; C to 3 Co (×2)", 0.02], ["Co to 3 Co; C to 1 Co; C to 2 Co (×2); C to 3 Co (×2); O to 1 Co", 0.04], ["Co to 3 Co; C to 3 Co (×2); C to 1 Co", 0.26]], "structure_Å": "Co1 0.00 0.00 1.97; C2 -2.46 -1.73 1.77; H3 -2.85 -2.78 1.94; H4 -3.06 -1.01 2.34; C5 -1.00 -1.63 1.86; C6 -0.17 -2.77 2.15; H7 -0.64 -3.61 2.68; H8 0.88 -2.61 2.42; C9 2.20 0.01 1.30; O10 1.89 0.04 2.52; C11 -1.39 1.14 1.60; O12 -2.35 1.55 2.25; Co(s) 0.95 -0.66 -0.08; Co(s) -0.33 1.51 0.06; Co(s) -1.55 -0.69 0.12; Co(s) -2.85 -2.82 0.02; Co(s) -0.29 -2.84 0.08; Co(s) 3.43 -0.67 0.06; Co(s) 2.16 1.51 0.05; Co(s) -2.83 1.51 0.05"}, "doubts": ["Some of these results are doubtful; see the notes after them."], "notes_on_the_results": {"doubts": ["It changes the cell's moment by -2.8 μB in rev-vdW-DF2, but by -0.2 in r²SCAN+rVV10, so their magnetic states may differ.", "In DFT 1 of its 5 starts didn't stay whole, and the lowest of those became Co(CH2CCH2)(CO)* + CO*, so this minimum may be a high and short-lived one, whose energy is no guide to how strongly the face binds it."]}, "run_times": ["a search for a fragment's poses with the learned potential PET-MAD (76 atoms): 1,374 s on 16 vCPUs (Intel Xeon).", "relaxations with a learned potential, and not DFT (76 atoms): 50 s on one shared H100.", "rev-vdW-DF2 relaxation of a slab, 6 runs (64 to 76 atoms): 82 to 495 s each on 16 vCPUs (AMD EPYC, Intel Xeon).", "rev-vdW-DF2 single point on a slab, with a search for lower electronic states, 3 runs (64 to 76 atoms): 138 to 294 s each on 16 vCPUs (Intel Xeon).", "r²SCAN+rVV10 single point on a slab, with a search for lower electronic states, 2 runs (64 to 76 atoms): 241 to 445 s each on 16 vCPUs (AMD EPYC).", "optB88-vdW single point on a slab, with a search for lower electronic states, 2 runs (64 to 76 atoms): 277 to 445 s each on 16 vCPUs (Intel Xeon).", "RPBE single point on a slab, with a search for lower electronic states, 2 runs (64 to 76 atoms): 124 to 475 s each on 16 vCPUs (AMD EPYC, Intel Xeon).", "rev-vdW-DF2 force constants of an adsorbate by finite differences in the DFT code, 2 runs (76 atoms): 1,017 to 1,408 s each on 16 vCPUs (AMD EPYC)."]}